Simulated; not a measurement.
{"formula": "Ti5Nb2", "space_group": "C2/c", "property": "magnetic ground state among collinear orders", "method": {"name": "r²SCAN", "program": "dft", "known_error": "On metals with no moment on V to Ni or in an f shell in our tests, it told rightly whether a magnet has a net moment or is an antiferromagnet in 4 of 7, gave moments to 7 of 18 that have no magnetic order, and made weak magnets' moments several times too large. Its competing phases and elements may have used any of our builds. Put on one zero, their energies agreed within 0.13 meV per atom in nine of ten, but about one magnetic run in fifty ended in another state."}, "values": {"magnetic_order": "none", "kind_of_order_is_decided_in_this_method": true, "net_moment_μB_per_formula_unit": 0.0}, "structure": {"cell": {"a": 17.006, "b": 5.309, "c": 5.451, "beta": 93.65}, "sites": [["Ti", "4e", 0, 0.1137, 0.25], ["Ti", "8f", 0.1439, 0.1077, 0.5196], ["Ti", "8f", 0.2143, 0.4027, 0.1655], ["Nb", "8f", 0.0722, 0.3723, 0.8809]], "relaxed_in": "r²SCAN", "starting_structure": "a calculated one from the Alexandria database"}, "ground_state": {"method": "r²SCAN", "program": "dft", "energy_above_hull_meV_per_atom": 77}, "notes_on_the_results": {"notes": ["No lower state came from starting with parallel or opposed spins."]}}